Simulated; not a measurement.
{"formula": "LaPdGa3", "space_group": "Cmcm", "property": "plasma frequency and Fermi velocity", "method": {"name": "r²SCAN", "program": "Our DFT code and BoltzTraP2 26.3.1", "known_error": "In our tests on 28 metals, its plasma frequencies missed the measured ones by 13% in the median and were mostly too high, most of all in the magnets Fe and FeSn, at 1.7 and 2.6 times the measured."}, "notes": ["BoltzTraP2 interpolated the bands from 1184 irreducible k-points. The sums over the Fermi surface are at 300 K, without spin–orbit coupling. The plasma frequency is Drude's, unscreened. All electrons are taken to have one mean free path λ, which isn't calculated. Correlations that make electrons heavier are left out."], "structure": {"cell": {"a": 6.423, "b": 10.351, "c": 5.939}, "sites": [["La", "4c", 0, 0.2328, 0.25], ["Pd", "4c", 0, 0.9029, 0.25], ["Ga", "4c", 0, 0.6604, 0.25], ["Ga", "8e", 0.2824, 0, 0]], "relaxed_in": "r²SCAN", "starting_structure": "a calculated one from the Alexandria database"}, "values": {"plasma_frequency_eV": 4.46, "rms_fermi_velocity_1e5_m_per_s": 6.05, "resistivity_times_mean_free_path_1e-16_ohm_m2": 16.2, "lowest_plasma_frequency_eV": 4.0, "highest_plasma_frequency_eV": 4.73, "resistivity_times_mean_free_path_along_best_axis_1e-16_ohm_m2": 14.3, "resistivity_times_mean_free_path_along_worst_axis_1e-16_ohm_m2": 19.5}, "ground_state": {"method": "r²SCAN", "program": "our DFT code", "energy_above_hull_meV_per_atom": 0, "magnetic_order": "none"}, "notes_on_the_results": {"notes": ["The plasma frequency is 4.73 eV along c, 4.62 along b and 4.00 along a, with a root mean square of 4.46. On their own k-mesh, these sums have 0.41 states per eV and atom at the Fermi level.", "The resistivity times λ is 14.3 × 10⁻¹⁶ Ω m² along c, 15.5 along b and 19.5 along a, with a harmonic mean of 16.2.", "The remaining notes are on the crystal's structure and ground state.", "An estimate puts this formula's other structure higher. It rests on a stored DFT result in ABINIT's r²SCAN, shifted by a fit to the scale of our DFT code's r²SCAN. Only the shift depends on a structure that a learned potential relaxed."]}, "run_times": {"this_property": ["Our DFT code, r²SCAN single point with band energies, 7 runs (10 atoms, 240 k-points): from 10 s (bands at 78 k-points) to 43 s (bands at 1,184 k-points) on 16 vCPUs (AMD EPYC), summing to 2.5 min.", "BoltzTraP2, band interpolation and Boltzmann transport, 4 runs (10 atoms): from 7 s (4 bands, 78 irreducible k-points) to 15 s (5 bands, 1,184 irreducible k-points) on 4 vCPUs (AMD EPYC), summing to 37 s.", "Together these used 42 vCPU-minutes."]}}